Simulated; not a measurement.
{"formula": "C10H10Cl2CoN2O2", "space_group": "C2/c", "property": "orbital make-up of the electronic states", "method": {"name": "r²SCAN+rVV10, with Löwdin's projections of the states", "program": "our DFT code", "known_error": "In our tests on 61 crystals, our DFT code and VASP agreed within 0.05 eV on a centre and 1 point on a share nine times in ten, but another choice of orbitals often changes a share by 10 to 60% of itself, and typically moves a centre by 0.1 eV, or by 0.3 for an early metal's d and 0.7 for a metal's p."}, "notes": ["Our DFT code projects the states on free atoms' orbitals, made orthogonal by Löwdin's method, and our own script averages over energy, so counts and shares are approximate.", "A shell's centre is the mean energy of the middle 80% of its filled states, over all its element's atoms, and its marks are the means around their 10% and 90% points. Its count includes its share of the bonds, so a formally empty shell has one too.", "Energies are from the valence-band top, and states are counted down to −12 eV. A shell may have gaps between its marks, so its centre is a mean and needn't be a level. Weight in a distant band can pull a mark far out, and the centre too.", "The shares of the highest filled and the lowest empty state are means over any states that are degenerate with them. Those within 0.3 eV can differ, since a flatter band nearby can outweigh that state.", "The rest of the states lies in shells that aren't named, such as most elements' outer s, or in no orbital, as between the atoms. Most metals' empty p shells aren't projected on, so their neighbours' counts and shares take in part of that weight.", "The remaining notes are on the crystal's structure and ground state.", "Without a U, the gap in r²SCAN+rVV10 of a compound with moments on an open d shell can be several times too narrow.", "r²SCAN+rVV10 can choose the wrong magnetic order, or give one to a crystal that really has none."], "caution": "Some of these results are doubtful; see the notes after them.", "values": {"filled_shells": {"N 2p": {"electrons_per_atom": 3.1, "centre_eV": -7.2, "lower_mark_eV": -10.7, "upper_mark_eV": -2.7}, "H 1s": {"electrons_per_atom": 0.6, "centre_eV": -7.16, "lower_mark_eV": -10.7, "upper_mark_eV": -4.9}, "Co 3d": {"electrons_per_atom": 7.3, "centre_eV": -2.03, "lower_mark_eV": -4.7, "upper_mark_eV": -0.1}, "C 2p": {"electrons_per_atom": 2.6, "centre_eV": -5.9, "lower_mark_eV": -9.8, "upper_mark_eV": -2.1}, "O 2p": {"electrons_per_atom": 4.8, "centre_eV": -4.55, "lower_mark_eV": -8.3, "upper_mark_eV": -1.3}, "Cl 3p": {"electrons_per_atom": 5.7, "centre_eV": -2.84, "lower_mark_eV": -4.2, "upper_mark_eV": -1.5}}, "shares_within_0.3_eV_of_the_valence_band_top_percent": {"Co 3d": 81, "Cl 3p": 9, "O 2p": 5, "C 2p": 3, "N 2p": 1, "the rest": 1}, "shares_within_0.3_eV_of_the_conduction_band_bottom_percent": {"Co 3d": 65, "C 2p": 19, "Cl 3p": 7, "N 2p": 5, "the rest": 5}, "shares_of_the_highest_filled_state_percent": {"Co 3d": 72, "Cl 3p": 10, "O 2p": 8, "C 2p": 7, "N 2p": 2, "the rest": 1}, "shares_of_the_lowest_empty_state_percent": {"Co 3d": 64, "C 2p": 20, "Cl 3p": 6, "N 2p": 5, "the rest": 5}, "other_spins_edge_below_the_valence_band_top_eV": 0.91, "other_spins_edge_above_the_conduction_band_bottom_eV": 0.57, "top_and_bottom_have_opposite_spins": false}, "structure": {"cell": {"a": 12.905, "b": 11.083, "c": 8.557, "beta": 108.27}, "sites": [["N", "8f", 0.1726, 0.2165, 0.2425], ["H", "8f", 0.0823, 0.3738, 0.5053], ["H", "8f", 0.1002, -0.0122, 0.4382], ["H", "8f", 0.1559, 0.4002, 0.2727], ["H", "8f", 0.1829, 0.0316, 0.218], ["H", "8f", 0.204, 0.2311, 0.1487], ["Co", "4e", 0, 0.7307, 0.25], ["C", "8f", 0.0875, 0.1769, 0.4976], ["C", "8f", 0.1036, 0.2954, 0.4459], ["C", "8f", 0.1159, 0.0798, 0.4101], ["C", "8f", 0.1449, 0.3118, 0.3188], ["C", "8f", 0.159, 0.1022, 0.2867], ["O", "8f", 0.0494, 0.155, 0.6168], ["Cl", "8f", 0.1401, 0.3795, 0.9118]], "relaxed_in": "r²SCAN+rVV10", "starting_structure": "a measured one from the Crystallography Open Database"}, "ground_state": {"method": "r²SCAN+rVV10", "program": "our DFT code", "energy_above_hull_meV_per_atom": 202, "magnetic_order": "ferromagnetic", "kind_of_order_is_decided_in_this_method": false}, "notes_on_the_results": {"notes": ["What a shell has below the lowest energy that is counted, as in the 2s bands of N, O and F, is left out, so its count can be short. That limit may run through a band here, so the marks and centres of N 2p and H 1s may depend on it.", "The remaining notes are on the crystal's structure and ground state.", "Its volume ends 6% smaller than in the measured structure from which it began. The calculation leaves out thermal and zero-point expansion.", "The magnetic order is undecided, since the lowest states are too close to rank with confidence."]}, "run_times": {"this_property": ["Our DFT code, r²SCAN+rVV10 single point with density of states (54 atoms, 3×3×3 k-mesh, 7×7×7 k-mesh for the density of states, spin-polarised): 2.0 min on 16 vCPUs (AMD EPYC)."]}}